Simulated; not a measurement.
{"formula": "Mn2Te3O8", "space_group": "C2/c", "property": "band gap and magnetic moments under pressure", "method": {"name": "r²SCAN+U (U = 1.7 eV on Mn), from cells of slightly less and more volume with the shape and atoms relaxed, at 0 K", "program": "dft", "known_error": "In our tests of r²SCAN on nine mostly stiff crystals without moments, the gap's dE/d ln V was on average 1.0 eV from the measured one and its dE/dP 7 meV per GPa, though a soft crystal's error per GPa can be many times that, and those tests say nothing of a magnet's slopes."}, "notes": ["The slopes leave out spin–orbit coupling, which can change them.", "The remaining notes are on the crystal's structure and ground state.", "In our tests on oxides, the gap in r²SCAN with a U missed measured ones by 0.5 eV on average, and was about as often too wide as too narrow.", "r²SCAN+U can choose the wrong magnetic order, or give one to a crystal that really has none."], "caution": "Some of these results are doubtful; see the notes after them.", "structure": {"cell": {"a": 12.933, "b": 5.411, "c": 11.917, "beta": 97.97}, "sites": [["Mn", "8f", 0.2294, 0.1991, 0.3511], ["Te", "4e", 0, 0.8606, 0.25], ["Te", "8f", 0.1378, 0.1878, 0.0573], ["O", "8f", 0.0762, 0.0756, 0.3528], ["O", "8f", 0.1157, 0.113, 0.6416], ["O", "8f", 0.1967, 0.3598, 0.1874], ["O", "8f", 0.239, 0.4848, 0.9722]], "relaxed_in": "r²SCAN+U (U = 1.7 eV on Mn)", "starting_structure": "a calculated one from the Materials Project"}, "values": {"gap_slope_with_pressure_meV_per_GPa": -107, "gap_slope_with_log_volume_eV": 4.64, "least_direct_gap_slope_with_log_volume_eV": null, "log_moment_slope_with_log_volume": 0.06, "hydrostatic_bulk_modulus_GPa": 43.5}, "ground_state": {"method": "r²SCAN+U", "program": "dft", "energy_above_hull_meV_per_atom": 0, "band_gap_eV": 2.85, "band_gap_with_spin_orbit_eV": 2.83, "magnetic_order": "antiferromagnetic"}, "notes_on_the_results": {"notes": ["With 2% less and more volume (steps of 0.02 in ln V), and the shape and atoms relaxed, in the same magnetic order, the pressure changes by +0.92 and −0.82 GPa, which is a bulk modulus of 43.5 GPa. Each 1% of volume changes a by 0.35%, b by 0.30% and c by 0.34%, and the angles too.", "The r²SCAN+U gap changes by −92 meV when squeezed and by +93 meV when stretched, so dE/d ln V is 4.64 eV and dE/dP is −106.8 meV per GPa.", "The least direct gap changes by −115 meV when squeezed and by +95 meV when stretched. Those make no single slope. The squeezed side alone gives a dE/d ln V of 5.77 eV and the stretched side 4.76, and neither counts as a result.", "The integral of the spin density's size, which is 0.75 μB per atom, changes by −0.12% when squeezed and by +0.12% when stretched, so d ln m/d ln V is 0.06."]}, "run_times": {"this_property": ["r²SCAN+U relaxation in a fixed cell, 7 runs (52 atoms, 48 k-points, spin-polarised): from 2.2 min (4 steps) to 4.1 min (6 steps) on 16 vCPUs (AMD EPYC), summing to 21 min.", "r²SCAN+U single point with band energies, 3 runs (52 atoms, 48 k-points, spin-polarised): from 51 s (bands at 22 k-points) to 63 s (bands at 21 k-points) on 16 vCPUs (AMD EPYC), summing to 2.9 min.", "Together these used 6.3 vCPU-hours."]}}